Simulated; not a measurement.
{"material": "amorphous Zr₅₂La₄₈ oxide", "family": "amorphous high-κ oxides", "design": {"base": "La", "second": "Zr", "second_percent": 52, "third": null, "third_percent": 0, "fourth": null, "fourth_percent": 0, "nitrogen": 0}, "nominal_atomic_percent": {"La": 17.39, "O": 63.77, "Zr": 18.84}, "method": "One cell of this glass, which learned potentials quenched from the melt and DFT then relaxed. One cell's values scatter about the glass's. Springs kept the hot anions from pairing. So fast a quench leaves more disorder than a real glass has, and the composition may really crystallise or unmix. VASP then calculated the cells in r²SCAN+rVV10 at one k-point, without spin. A cell counts as relaxed if no force is over 0.15 eV/Å. A learned potential proposes how the ions follow a strain or a field, and directions in which it slides are pinned. That can leave one cell's modulus a fifth too high. The moduli are Voigt's averages, an upper bound. Neighbours are counted within 1.32 times the cation's usual distance to its three nearest anions, and their means are over the cations. The mean bond length averages each kind of bond's median. The formation energy is from the elements' crystals and molecules, whose runs had their own cutoff and k-meshes, with no correction. The electrons' responses are plain r²SCAN's. The spectrum is of independent electrons on a finer mesh, with the empty bands raised by HSE06's shift. Tauc's line is fitted where α is 30,000 to 200,000 per cm, and no gap is given where it ends well below the cells' lowest transitions. The index is at 633 nm, from ε∞ in a finite field, with that spectrum's dispersion.", "check_against_measurements": {"summary": "Against measurements on dense films and bulk glasses of oxides and oxynitrides, this method's mean error, and its root-mean-square error in a change, were: density 1% low and 5% (45 cases); Young's modulus 18% low and 21% (29 cases); index 1% high and 3% (34 cases); dielectric constant κ 3% low and 37% (76 cases); Tauc gap 13% low and 23% (31 cases, and 1 with no value). Over amorphous materials of all sorts, they were 1% high and 2% for 50 bond lengths, and 1% high and 13% for 53 coordination numbers. No formation energy or thermal conductivity was compared.", "properties": {"density": {"bar": "met", "least_change_taken_as_resolved": "12%"}, "Young's modulus": {"bar": "missed, with an error in a change of 21% (23% among films), against a bar of 11% and 64% for predicting no change", "least_change_taken_as_resolved": "26%"}, "refractive index": {"bar": "missed, with an error in a change of 4.1% among films, against a bar of 3.5% and 19% for predicting no change", "least_change_taken_as_resolved": "7%"}, "dielectric constant κ": {"bar": "missed, with an error in a change of 37% (45% among films), against a bar of 15% and 90% for predicting no change", "least_change_taken_as_resolved": "57%"}, "Tauc gap": {"bar": "missed, with an error in a change of 23%, against a bar of 9% and 39% for predicting no change", "least_change_taken_as_resolved": "26%"}, "mean bond length": {"bar": "missed, with an error in a change of 2.7% among films, against a bar of 2% and 22% for predicting no change", "least_change_taken_as_resolved": "4%"}, "mean coordination number": {"bar": "missed, with an error in a change of 13% (15% among films), against a bar of 10% and 69% for predicting no change", "least_change_taken_as_resolved": "17%"}}}, "known_limit": "In the comparison with measurements, five of nine films with much La or Zr had a calculated κ of 1.6 to 1.8 times the measured one, though two of LaLuO₃ had a third too little. So a rise in κ that comes from adding either may not be real.", "atoms_in_the_cell": {"La": 18, "O": 65, "Zr": 19}, "density_g_per_cm3": 5.651, "youngs_modulus_gpa": 88.121, "mean_coordination": 6.378, "mean_bond_length_angstrom": 2.287, "formation_energy_ev_per_atom": -3.694, "static_dielectric_constant": 23.816, "refractive_index": 2.082, "tauc_gap_ev": 5.254, "bulk_modulus_gpa": 100.188, "shear_modulus_gpa": 32.555, "electronic_dielectric_constant": 4.195, "hse06_gap_between_levels_at_gamma_ev": 4.99, "failures": [], "structure_from_the_learned_potential": {"cubic_cell_side_angstrom": 11.583, "positions_angstrom": {"La": [[2.284, 8.133, 10.461], [8.519, 9.275, 7.016], [8.192, 5.448, 10.813], [7.679, 0.268, 9.483], [7.169, 8.926, 0.176], [0.155, 3.783, 8.893], [3.528, 7.782, 6.701], [8.97, 4.475, 3.405], [4.876, 5.941, 1.733], [4.125, 11.253, 5.204], [9.805, 8.44, 3.46], [0.004, 5.6, 0.904], [4.18, 0.139, 0.637], [3.7, 4.403, 10.512], [10.01, 2.247, 0.004], [0.224, 11.228, 8.448], [7.316, 0.084, 3.468], [1.787, 2.782, 2.097]], "O": [[7.827, 9.386, 2.394], [6.488, 4.047, 3.189], [9.402, 3.718, 7.719], [7.66, 1.992, 11.057], [0.203, 7.203, 10.758], [6.366, 7.142, 6.617], [5.18, 3.192, 8.411], [5.807, 4.351, 0.228], [1.557, 3.96, 0.089], [8.888, 10.033, 10.413], [7.843, 4.81, 5.879], [11.052, 1.569, 9.608], [0.145, 9.558, 2.544], [11.079, 5.899, 7.743], [9.113, 7.469, 11.582], [10.64, 9.006, 8.203], [1.51, 6.917, 5.568], [3.298, 6.383, 0.005], [9.696, 11.54, 7.437], [1.407, 11.456, 6.149], [10.779, 0.403, 1.324], [8.445, 4.218, 1.176], [2.854, 7.013, 2.859], [3.18, 1.778, 4.122], [5.166, 10.557, 2.958], [6.368, 6.947, 10.716], [9.437, 2.332, 4.825], [9.495, 7.278, 6.027], [0.219, 9.931, 10.691], [2.387, 10.293, 3.819], [4.192, 9.974, 7.054], [5.442, 1.757, 2.081], [0.578, 1.251, 3.994], [2.117, 3.982, 5.759], [7.324, 9.763, 5.036], [10.856, 3.079, 2.099], [4.095, 5.768, 5.445], [8.389, 1.751, 2.259], [9.981, 11.131, 3.999], [0.945, 4.824, 3.038], [4.443, 8.601, 4.559], [7.219, 5.152, 8.541], [0.098, 2.161, 6.967], [3.358, 1.755, 6.843], [8.654, 7.237, 8.802], [4.074, 2.027, 10.808], [5.194, 8.242, 1.819], [3.66, 4.262, 3.065], [10.385, 4.428, 10.696], [1.957, 0.636, 1.06], [5.48, 3.731, 5.863], [11.267, 9.135, 5.421], [4.319, 5.757, 8.17], [10.052, 6.344, 2.736], [5.892, 1.199, 4.812], [2.55, 3.463, 8.659], [5.815, 10.653, 10.841], [4.34, 8.163, 9.142], [5.557, 0.448, 8.479], [3.152, 11.246, 9.51], [7.736, 1.725, 7.521], [6.712, 9.188, 8.578], [2.644, 9.603, 0.871], [6.78, 6.746, 3.616], [1.626, 8.238, 8.022]], "Zr": [[4.998, 2.758, 3.879], [0.497, 10.669, 4.465], [3.366, 8.916, 2.684], [10.221, 8.456, 10.175], [6.867, 2.909, 1.138], [6.123, 7.111, 8.742], [6.137, 5.75, 5.222], [0.099, 7.665, 6.861], [9.668, 1.895, 6.754], [4.851, 10.136, 8.925], [1.689, 1.935, 5.675], [3.748, 4.156, 7.059], [10.291, 1.367, 3.12], [6.906, 3.484, 7.409], [0.691, 10.672, 0.941], [9.073, 5.817, 7.377], [2.279, 5.555, 4.217], [6.246, 8.732, 3.644], [3.901, 1.504, 8.876]]}}, "structure_relaxed_by_dft": {"cubic_cell_side_angstrom": 11.572, "positions_angstrom": {"La": [[2.281, 8.153, 10.453], [8.506, 9.267, 7.024], [8.184, 5.44, 10.796], [7.705, 0.3, 9.503], [7.173, 8.914, 0.157], [0.122, 3.785, 8.86], [3.515, 7.788, 6.698], [8.954, 4.486, 3.418], [4.862, 5.94, 1.726], [4.121, 11.247, 5.199], [9.781, 8.44, 3.466], [11.569, 5.6, 0.908], [4.182, 0.139, 0.633], [3.679, 4.394, 10.498], [9.993, 2.264, 0.028], [0.204, 11.186, 8.44], [7.317, 0.085, 3.469], [1.781, 2.774, 2.107]], "O": [[7.813, 9.405, 2.374], [6.47, 4.056, 3.166], [9.373, 3.722, 7.682], [7.655, 2.014, 11.049], [0.212, 7.202, 10.747], [6.368, 7.125, 6.628], [5.18, 3.193, 8.395], [5.786, 4.35, 0.223], [1.545, 3.94, 0.094], [8.901, 10.017, 10.389], [7.835, 4.812, 5.853], [10.846, 1.534, 9.536], [0.144, 9.544, 2.528], [11.076, 5.869, 7.714], [9.111, 7.461, 0.02], [10.644, 9.01, 8.185], [1.508, 6.906, 5.567], [3.287, 6.386, 11.57], [9.661, 11.478, 7.365], [1.413, 11.433, 6.153], [10.78, 0.417, 1.33], [8.442, 4.219, 1.173], [2.841, 7.018, 2.869], [3.179, 1.777, 4.125], [5.157, 10.546, 2.974], [6.357, 6.931, 10.717], [9.416, 2.329, 4.828], [9.489, 7.275, 6.02], [0.238, 9.932, 10.662], [2.387, 10.281, 3.815], [4.229, 9.96, 7.042], [5.439, 1.743, 2.087], [0.581, 1.255, 4.0], [2.097, 3.976, 5.754], [7.367, 9.729, 5.016], [10.847, 3.092, 2.125], [4.087, 5.758, 5.456], [8.389, 1.751, 2.246], [9.985, 11.122, 3.983], [0.949, 4.834, 3.023], [4.453, 8.571, 4.553], [7.205, 5.16, 8.527], [0.101, 2.142, 6.982], [3.362, 1.765, 6.842], [8.726, 7.213, 8.838], [4.091, 2.027, 10.801], [5.199, 8.236, 1.815], [3.652, 4.257, 3.061], [10.369, 4.423, 10.666], [1.96, 0.65, 1.048], [5.475, 3.728, 5.848], [11.266, 9.115, 5.406], [4.304, 5.748, 8.188], [10.049, 6.34, 2.76], [5.895, 1.207, 4.821], [2.529, 3.463, 8.645], [5.826, 10.658, 10.842], [4.311, 8.162, 9.129], [5.572, 0.447, 8.471], [3.163, 11.228, 9.502], [7.738, 1.718, 7.539], [6.703, 9.135, 8.603], [2.654, 9.61, 0.862], [6.798, 6.746, 3.614], [1.621, 8.236, 8.02]], "Zr": [[4.996, 2.753, 3.874], [0.495, 10.656, 4.456], [3.366, 8.911, 2.678], [10.204, 8.423, 10.155], [6.849, 2.919, 1.14], [6.063, 7.083, 8.748], [6.129, 5.755, 5.214], [0.102, 7.65, 6.844], [9.663, 1.862, 6.757], [4.867, 10.133, 8.914], [1.688, 1.929, 5.683], [3.739, 4.146, 7.048], [10.281, 1.381, 3.131], [6.914, 3.477, 7.391], [0.696, 10.674, 0.93], [9.065, 5.814, 7.364], [2.277, 5.549, 4.217], [6.249, 8.724, 3.638], [3.916, 1.504, 8.868]]}}, "run_times": ["melt and quench on the learned potential PET-MAD-S 1.6 (with VASP's single points, to correct its pressure), 6 runs (97 to 102 atoms): 7,126 to 13,156 s each on 4 vCPUs (AMD EPYC).", "r²SCAN+rVV10 relaxation in VASP, 6 runs (97 to 102 atoms): 467 to 2,736 s each on 16 vCPUs (AMD EPYC, Intel Xeon).", "r²SCAN response to a field in VASP, 4 runs (97 to 102 atoms): 2,170 to 4,504 s each on 16 vCPUs (AMD EPYC, Intel Xeon).", "r²SCAN+rVV10 force constants in VASP, 4 runs (97 to 102 atoms): 768 to 1,934 s each on 16 vCPUs (AMD EPYC, Intel Xeon).", "r²SCAN+rVV10 elastic constants in VASP, 6 runs (97 to 102 atoms): 959 to 1,894 s each on 16 vCPUs (AMD EPYC, Intel Xeon).", "HSE06 levels in VASP, 4 runs (97 to 102 atoms): 360 to 800 s each on 16 vCPUs (AMD EPYC, Intel Xeon).", "r²SCAN optical spectrum in VASP, 4 runs (97 to 102 atoms): 772 to 1,690 s each on 16 vCPUs (AMD EPYC, Intel Xeon)."]}